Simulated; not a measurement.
{"formula": "Cs2EuP4O12", "space_group": "I-4", "property": "electric field gradients and quadrupole couplings", "method": {"name": "r²SCAN", "program": "dft", "known_error": "In our tests on 74 crystals, none a known magnet or with a U, 83 quadrupole couplings lay typically 10% from the measured ones, but small ones can be far off, and in four salts with nearly degenerate d orbitals Fe's Mössbauer splittings were mostly 1.6 to 3 times too large."}, "notes": ["The gradients are for atoms at rest. Vzz is the tensor's principal value of largest size. A coupling is the size of eQVzz/h, for the isotope's tabulated quadrupole moment Q (Stone, IAEA, INDC(NDS)-0833, 2021). A site's number counts its element's sites in the structure's order.", "Spin–orbit coupling is left out, which can move the gradients at and beside Eu. In our tests it moved some heavy elements' by next to nothing, and Bi's in Bi₂Se₃ by over half.", "We haven't compared a gradient at Eu with measurement, so the known error doesn't cover it.", "The gradients are those of the magnetic state, whose order, uneven filling of the orbitals or slight distortion can give a site a gradient or an asymmetry that the structure's symmetry forbids. Where it makes a site's atoms differ, the largest is given. An NQR line leaves out the hyperfine field of that order, which would split it.", "The remaining notes are on the crystal's structure and ground state.", "r²SCAN can make the volume of a compound of divalent Eu 5% too small.", "r²SCAN puts europium's filled 4f states too high, so the real gap may be much wider than r²SCAN's.", "r²SCAN can choose the wrong magnetic order, or give one to a crystal that really has none."], "caution": "The crystal's structure or ground state is in some doubt; see the notes after the results.", "structure": {"cell": {"a": 7.819, "c": 10.532}, "sites": [["Cs", "4e", 0, 0, 0.1742], ["Eu", "2c", 0, 0.5, 0.25], ["P", "8g", 0.1594, 0.205, 0.5245], ["O", "8g", 0.0397, 0.8147, 0.5659], ["O", "8g", 0.1413, 0.6804, 0.0565], ["O", "8g", 0.183, 0.7406, 0.3561]], "relaxed_in": "r²SCAN", "starting_structure": "a guess, made by putting other elements into another crystal's structure, and relaxing or resizing it with learned potentials"}, "values": {"sites": {"Cs": {"Vzz_1e21_V_per_m2": -8.26, "asymmetry": 0.21, "isotope": "133Cs", "quadrupole_coupling_size_MHz": 0.685, "highest_NQR_line_MHz": 0.146}, "Eu": {"Vzz_1e21_V_per_m2": -5.57, "asymmetry": 0.0, "isotope": "151Eu", "quadrupole_coupling_size_MHz": 122, "highest_NQR_line_MHz": 36.5}, "P": {"Vzz_1e21_V_per_m2": -8.3, "asymmetry": 0.57}, "O1": {"Vzz_1e21_V_per_m2": 12.7, "asymmetry": 0.46, "Vzz_axis": "at 26° to its shortest bond (to P)", "isotope": "17O", "quadrupole_coupling_size_MHz": 7.88, "highest_NQR_line_MHz": 2.28}, "O2": {"Vzz_1e21_V_per_m2": 7.93, "asymmetry": 0.08, "Vzz_axis": "towards a neighbouring P", "isotope": "17O", "quadrupole_coupling_size_MHz": 4.91, "highest_NQR_line_MHz": 1.47}, "O3": {"Vzz_1e21_V_per_m2": 8.28, "asymmetry": 0.03, "Vzz_axis": "towards a neighbouring P", "isotope": "17O", "quadrupole_coupling_size_MHz": 5.13, "highest_NQR_line_MHz": 1.54}}}, "ground_state": {"method": "r²SCAN", "program": "dft", "energy_above_hull_meV_per_atom": 18, "magnetic_order": "ferromagnetic", "kind_of_order_is_decided_in_this_method": false}, "notes_on_the_results": {"notes": ["By Löwdin's projections, O1's p orbital along the axis of Vzz holds 1.48 electrons, and the two across it 1.79 each on average; O2's p orbital along the axis of Vzz holds 1.55 electrons, and the two across it 1.75 each on average; O3's p orbital along the axis of Vzz holds 1.54 electrons, and the two across it 1.75 each on average. These counts move charge from anions to cations, so they compare only between sites with like neighbours, and to about 0.03 electron. In our tests such counts followed large changes of a gradient, but not always those of about 10%.", "The remaining notes are on the crystal's structure and ground state.", "The magnetic order is undecided, since the lowest states are too close to rank with confidence. The spins lie 7.6 Å or more apart and hardly couple, so they would be paramagnetic at all but the lowest temperatures."]}, "run_times": {"this_property": ["r²SCAN single point with electric field gradients (19 atoms, 128 k-points, spin-polarised): 42 s on 16 vCPUs (Intel Xeon).", "r²SCAN single point (19 atoms, 128 k-points, spin-polarised): 70 s on 16 vCPUs (Intel Xeon).", "Together these used 30 vCPU-minutes."]}}